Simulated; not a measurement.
{"formula": "Ba2Pt4AgZn3", "space_group": "P-4m2", "property": "electric field gradients and quadrupole couplings", "method": {"name": "r²SCAN", "program": "dft", "known_error": "These runs use's own PAW data, which differ from the ground state's."}, "notes": ["The gradients are for atoms at rest. Vzz is the tensor's principal value of largest size. A coupling is the size of eQVzz/h, for the isotope's tabulated quadrupole moment Q (Stone, IAEA, INDC(NDS)-0833, 2021). A site's number counts its element's sites in the structure's order.", "Spin–orbit coupling is left out, which can move the gradients at and beside Pt. In our tests it moved some heavy elements' by next to nothing, and Bi's in Bi₂Se₃ by over half."], "caution": "Some of these results are doubtful; see the notes after them.", "structure": {"cell": {"a": 4.368, "c": 10.981}, "sites": [["Ba", "2g", 0, 0.5, 0.2458], ["Pt", "1a", 0, 0, 0], ["Pt", "1b", 0.5, 0.5, 0], ["Pt", "2g", 0, 0.5, 0.6479], ["Ag", "1c", 0.5, 0.5, 0.5], ["Zn", "1d", 0, 0, 0.5], ["Zn", "2g", 0, 0.5, 0.8791]], "relaxed_in": "r²SCAN", "starting_structure": "a calculated one from the Alexandria database"}, "values": {"sites": {"Ba": {"Vzz_1e21_V_per_m2": 0.72, "asymmetry": 0.57, "isotope": "137Ba", "quadrupole_coupling_size_MHz": 4.12, "highest_NQR_line_MHz": 2.17}, "Pt1": {"Vzz_1e21_V_per_m2": 22.7, "asymmetry": 0.0, "Vzz_axis": "along c"}, "Pt2": {"Vzz_1e21_V_per_m2": 21.3, "asymmetry": 0.0, "Vzz_axis": "along c"}, "Pt3": {"Vzz_1e21_V_per_m2": -20.5, "asymmetry": 0.53, "Vzz_axis": "along c (towards a neighbouring Zn)"}, "Ag": {"Vzz_1e21_V_per_m2": 0.28, "asymmetry": 0.0}, "Zn1": {"Vzz_1e21_V_per_m2": 0.9, "asymmetry": 0.0, "isotope": "67Zn", "quadrupole_coupling_size_MHz": 2.67, "highest_NQR_line_MHz": 0.801}, "Zn2": {"Vzz_1e21_V_per_m2": -5.73, "asymmetry": 0.05, "isotope": "67Zn", "quadrupole_coupling_size_MHz": 16.9, "highest_NQR_line_MHz": 5.07}}}, "ground_state": {"method": "r²SCAN", "program": "dft", "energy_above_hull_meV_per_atom": 89, "magnetic_order": "none"}, "notes_on_the_results": {"notes": ["By Löwdin's projections in the DFT code, Pt1's d orbitals hold 9.28 electrons, and dxy + dx²−y² − (dxz + dyz)/2 − dz² is −0.08, with z along the axis of Vzz; Pt2's d orbitals hold 9.28 electrons, and dxy + dx²−y² − (dxz + dyz)/2 − dz² is −0.08, with z along the axis of Vzz; Pt3's d orbitals hold 9.31 electrons, and dxy + dx²−y² − (dxz + dyz)/2 − dz² is +0.02, with z along the axis of Vzz. These counts move charge from anions to cations, so they compare only between sites with like neighbours, and to about 0.03 electron. A positive imbalance makes Vzz more positive, but uneven p orbitals, which aren't counted, often outweigh it.", "The gradient at Pt1, Pt2 and Pt3 is what is left of large parts that cancel.", "At Ba, Ag, Zn1 and Zn2, a coarser mesh of k-points may change the gradient by up to a quarter, or by 0.04 × 10²¹ V/m² where it is small.", "We haven't compared a gradient at Pt1, Pt2 and Pt3 with measurement, so the known error doesn't cover it."]}, "run_times": {"this_property": ["r²SCAN single point with electric field gradients (10 atoms, 1,960 k-points): 3.0 min on 4 vCPUs (Intel Xeon).", "r²SCAN single point with electric field gradients on a coarser k-mesh as a check (10 atoms, 968 k-points): 57 s on 4 vCPUs (Intel Xeon).", "r²SCAN single point (10 atoms, 384 k-points): 82 s on 4 vCPUs (Intel Xeon).", "Together these used 21 vCPU-minutes."]}}